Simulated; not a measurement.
{"formula": "Ge3SiO8", "space_group": "P3_221", "property": "band gap's change with temperature", "method": {"name": "the non-adiabatic theory of Allen, Heine and Cardona, with r²SCAN's electrons and harmonic phonons from displaced atoms in a supercell, and a learned potential's thermal expansion", "program": "VASP 6.6.1, with our DFT code for the Born charges, the electronic permittivity and the expansion's effect on the gap; UPET 0.3.1 for the learned potentials; phonopy 4.13.0 to test the phonons; and our own scripts for the force constants, the longest polar waves, Fröhlich's estimate and the expansion", "known_error": "In our tests on tetrahedral group IV, III–V and II–VI semiconductors, 12 slopes near 300 K were typically 12% off measurement, mostly too gentle, and 15 zero-point shifts 40% off (most against the values in Miglio et al., arXiv:2011.12765), mostly too large in size, but other crystals may err far more: in LiH the method missed nearly all of the gap's measured fall from 0 to 300 K."}, "notes": ["Each shift, and each change of the cell, is from the static crystal, whose atoms are at rest. A band edge's shift is positive upward in energy. The edges' wave vectors are the ground state's, and a real or warm crystal may order its valleys otherwise. Excitons, spin–orbit coupling and the phonons' anharmonicity are left out.", "The thermal expansion is by the quasi-harmonic approximation to first order, in the learned potential PET-OMAD, on a structure that the potential relaxed and DFT didn't. Its strains are put on the cell that is given, and DFT gives their effect on the gap.", "Such potentials' expansions are typically 10 to 20% off measurement, and sometimes far more, and they often err on which axis expands more.", "The phonons were calculated in one supercell, of 72 atoms and with one wave vector for its electrons, and interpolated to a mesh of 8×8×14, with a correction for longer polar waves.", "A broadening of the levels by 20 meV leaves the polar phonons' part of the slope unsure by about 20%, and usually too steep.", "The interpolation has the atoms' dipoles but not their quadrupoles, which overstates the piezoelectric coupling to sound, and can steepen the gap's fall by a few hundredths of a meV/K.", "Fröhlich's binding, αħω, is what the field of the polar phonons alone would give a carrier at its band edge, and is only for comparison. Its mass is the square of the mean of √m over directions and over the edge's bands, a polar phonon's energy from the edge.", "The gap at 300 K is the ground state's gap plus the shift, so it has that gap's error.", "The remaining notes are on the crystal's structure and ground state.", "The gap in r²SCAN is typically 20 to 30% too narrow, by our tests."], "caution": "Some of these results are doubtful; see the notes after them.", "values": {"slope_at_300_K_meV_per_K": -1.24, "zero_point_shift_meV": -700, "shift_at_300_K_meV": -935, "change_from_0_to_300_K_meV": -235, "band_gap_at_300_K_in_r²SCAN_eV": 3.67, "by_vibrations_at_a_fixed_lattice": {"slope_at_300_K_meV_per_K": -1.17, "zero_point_shift_meV": -682, "shift_at_300_K_meV": -906}, "by_thermal_expansion": {"slope_at_300_K_meV_per_K": -0.07, "zero_point_shift_meV": -18, "shift_at_300_K_meV": -29}, "valence_edge_at_a_fixed_lattice": {"at": "K", "slope_at_300_K_meV_per_K": 0.65, "zero_point_shift_meV": 462, "shift_at_300_K_meV": 586}, "conduction_edge_at_a_fixed_lattice": {"at": "Γ", "slope_at_300_K_meV_per_K": -0.52, "zero_point_shift_meV": -220, "shift_at_300_K_meV": -320}, "frohlich_coupling": {"hole": 11, "electron": 1.7}, "frohlich_binding_meV": {"hole": 865, "electron": 129}, "frohlich_mass_m_e": {"hole": 21, "electron": 0.47}, "mean_electronic_permittivity": 2.8, "mean_static_permittivity": 5.5, "mean_polar_phonon_meV": 75, "mean_phonon_meV": 57, "rms_displacement_along_one_axis_pm": {"O": {"0 K": 6.2, "300 K": 12.0}, "Si": {"0 K": 4.4, "300 K": 9.3}, "Ge": {"0 K": 3.9, "300 K": 9.4}}, "volume_change_in_a_learned_potential_percent": {"0 K": 0.87, "300 K": 1.4}, "axes_change_at_300_K_in_a_learned_potential_percent": {"a": 0.56, "c": 0.28}}, "structure": {"cell": {"a": 9.944, "c": 5.6}, "sites": [["Ge", "3a", 0.2703, 0, "2/3"], ["Ge", "6c", 0.2274, 0.73, 0.0142], ["Si", "3a", 0.7774, 0, "2/3"], ["O", "6c", 0.0523, 0.7101, 0.109], ["O", "6c", 0.0579, 0.1987, 0.0944], ["O", "6c", 0.1476, 0.4494, 0.4339], ["O", "6c", 0.1943, 0.5485, 0.9233]], "relaxed_in": "r²SCAN", "starting_structure": "an ordered model of a disordered alloy, made by putting other elements into a structure from the Materials Project or the Crystallography Open Database and relaxing it with the learned potential PET-OMat"}, "ground_state": {"method": "r²SCAN", "program": "our DFT code", "energy_above_hull_meV_per_atom": 51, "band_gap_eV": 4.61, "magnetic_order": "none"}, "notes_on_the_results": {"notes": ["A second learned potential, PET-OMat, gives its own expansion, likewise of a structure that it relaxed, which moves the gap by −15 meV at 0 K and −22 meV at 300 K, with a slope of −0.046 meV/K.", "Halving that mesh moves the shifts at 0 and 300 K by 13 and 1 meV, and the slope by 0.06 meV/K.", "Another valley lies close to the valence edge, and may shift differently.", "A hole couples so strongly that it may well trap itself, which this theory leaves out.", "The valence edge's shift was taken 0.11 Å⁻¹ from it, at the nearest point that the sums' meshes hold, which makes it less sure.", "In VASP's runs for the vibrations, the gap between the wave vectors of the ground state's edges is 4.52 eV before any shift."]}, "run_times": {"this_property": ["Our DFT code, r²SCAN single point (36 atoms, 36 k-points): 31 s on 4 vCPUs (AMD EPYC).", "Our DFT code, r²SCAN single point, 7 runs (36 atoms, 112 k-points): 17 to 20 s each on 16 vCPUs (AMD EPYC), summing to 2.1 min.", "Our DFT code, r²SCAN DFPT permittivity and Born charges with their ground state (36 atoms, 36 k-points, further k-points of its own for the field's response): 45 s on 16 vCPUs (AMD EPYC).", "The learned potential PET-OMAD, relaxation, and quasi-harmonic phonons in supercells (36-atom unit cell): 3.3 min on 16 vCPUs (AMD EPYC).", "Our DFT code, r²SCAN single point with band energies, 8 runs (36 atoms, 36 k-points): from 9 s (bands at 6 k-points) to 22 s (bands at 23 k-points) on 16 vCPUs (AMD EPYC), summing to 2.5 min.", "Our DFT code, r²SCAN single point with band energies, 3 runs (36 atoms, 36 k-points): from 25 s to 36 s (both of those: bands at 3 k-points) on 4 vCPUs (AMD EPYC), summing to 94 s.", "The learned potential PET-MAD, relaxation, and quasi-harmonic phonons in supercells (36-atom unit cell): 5.1 min on 16 vCPUs (AMD EPYC).", "The learned potential PET-OMat, relaxation, and quasi-harmonic phonons in supercells (36-atom unit cell): 3.0 min on 16 vCPUs (AMD EPYC)."]}}